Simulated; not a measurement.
{"what": "Modifying a surface, as before an etch: OH replaced by F, on hydroxylated bixbyite In₂O₃(111), with 3.4 bridging OH per nm²", "coverage": "4 exchanges in the cell, which is 2.3 per nm², or 4 for each (1×1) cell of the unreconstructed face", "series": "The coverage changes, through 1, 2, 4 and 6 in the cell.", "method": "Plane-wave PAW DFT in our DFT code, with a smooth cutoff centred on 570 eV, a Γ-centred 2×2 mesh, a dipole correction, and Gaussian smearing of 0.02 eV, extrapolated to zero. Slabs and gases were relaxed in r²SCAN+rVV10. RPBE, rev-vdW-DF2 and HSE06 are single points on the r²SCAN+rVV10 structures and lattice, and of those only rev-vdW-DF2 has dispersion. The cell keeps the untreated lattice, so a modified layer can be strained. Energies have no zero-point, thermal or spin–orbit terms, and none is a barrier. Each slab's energy had a search for lower electronic states, spin-polarised ones included (a lighter one in HSE06). Each gas is the lowest of a few shapes, in each functional's own lowest spin, which needn't be the measured ground state.", "starting_surface": "In₄₈H₁₂O₇₈, over 177.7 Å². The slab was cut from the bulk crystal, with 3 trilayers, of which the lowest is held. Water was split on it, at places that were sought with the learned potential PET-MAD and ranked in r²SCAN+rVV10. Its back has the same ending, which is held too.", "search": "Basin hopping with short anneals, on the learned potentials PET-MAD-XS and PET-MAD-S (1.6), which have no spin, tried 5,827 structures, with the added atoms on the surface, in its bonds and beneath it. The lowest structures with other added elements were also tried here, first on a learned potential. The surface's own atoms could move, but none was added or lost beyond the exchange, which fixes only the net composition. A structure didn't count if a molecule had come off (but for a hydride that hydrogen bonds hold), if two like added atoms had bonded, if one lay among the held atoms, or if it stood over 6 Å above the starting top. DFT calculated 16 of them and relaxed 15, with PET-MAD-S choosing the optimiser's steps. The lowest in this cell needn't be the real surface's form, nor one that it can reach.", "known_errors": "This surface's values haven't been checked against measurements. On elemental metals, r²SCAN+rVV10 overbound 14 measured adatoms by a mean 12% of their bonds (0.41 eV), and RPBE erred by 5%. Against nine measured enthalpies of reactions among main-group gases, the bare electronic energies were off by a mean 2% (0.16 eV) in r²SCAN+rVV10, 8% in RPBE, 5% in rev-vdW-DF2 and 2% in HSE06. Against four of tungsten's fluorides, which also lack spin–orbit coupling, r²SCAN+rVV10 overbound by a mean 7% (0.9 eV). Removal energies haven't been checked against measurements, and aren't etch rates. They can jump by several eV between coverages, with how well the hole heals. Of about 1,600 whose remaining atoms another calculation also reached, a fifth were over 10% lower with the rest in its lowest known form. RPBE's removal energies can be far below the others'. In one test each on Si, TiN and HfO₂, relaxing the slabs in RPBE at its own volume raised them by 1, 5 and 19% (up to 0.65 eV), which closed under a fifth of that difference. A second search, twice as hard and from another seed, ended over 0.05 eV a cell above or below the first in 3 of 78 plain overlayers, and in 33 of 76 rebuilt layers. Those 33 differed by a median 3% of the mean reaction energy (0.04 eV), and four by over 10%. On the same structures and one k-point, VASP differed from our DFT code by a mean 0.7% in both 173 reaction energies (0.01 eV) and 100 removal energies (0.03 eV).", "lowest_structure_in_r²SCAN+rVV10": "The added atoms lie on the surface, and break none of its back bonds.", "reaction_energies_eV (negative is downhill)": [{"reaction": "OH(surface) + HF(g) → F(surface) + H₂O(g)", "mean_from_the_starting_surface": {"r²SCAN+rVV10": -0.36, "RPBE": -0.44, "rev-vdW-DF2": -0.33, "HSE06": -0.39}, "methods_on_its_sign": "they agree", "mean_from_2_to_4_in_the_cell": {"r²SCAN+rVV10": -0.32, "RPBE": -0.4, "rev-vdW-DF2": -0.29, "HSE06": -0.35}}, {"reaction": "OH(surface) + 1/2 F₂(g) → F(surface) + 1/2 O₂(g) + 1/2 H₂(g)", "mean_from_the_starting_surface": {"r²SCAN+rVV10": -0.69, "RPBE": -0.77, "rev-vdW-DF2": -0.62, "HSE06": -0.68}, "methods_on_its_sign": "they agree"}], "taking_off_an_atom": {"about": "The energy to take one atom of the surface into the gas, alone or with ligands from within 5 Å. PET-MAD-S ranked up to 12 unlike atoms that have enough within that reach, mostly with only their own and the nearest others, and DFT relaxed what the easiest of those left behind. That had no further search, so each value is an upper bound on its reaction's energy in this cell. A lone atom was taken from a modified site. Bonds and moves are net changes, since a like atom can drop into the hole. Only these products were tried.", "from_this_surface": [{"leaves_as": "InF₃(g)", "its_unpaired_electrons_in_r²SCAN+rVV10": 0, "energy_eV": {"r²SCAN+rVV10": 8.96, "RPBE": 6.51, "rev-vdW-DF2": 7.89, "HSE06": 7.68}, "methods_on_the_sign": "they agree", "bonds_cut": {"In–O": 5, "In–F": 7}, "its_ligands": "It had none of its 3 ligands, and took 3 from other atoms.", "atoms_tried": 1, "largest_move_of_the_rest_Å": 0.49}]}, "the_modified_layer": {"about": "All in r²SCAN+rVV10, as means over each group. For the surface's own atoms, two numbers are the values before and after the modification. Bonds are judged by distance. A back bond joins two of the starting surface's atoms, other than H and terminal groups, and counts as broken once it's 25% longer or another atom has gone into it. ICOHP (more negative for a stronger covalent bond, and not a bond energy) and the bond order ICOBI come from our DFT code's own, still provisional projection, and compare only between bonds of the same elements. Bader's charges are left out where their basins are in doubt. Löwdin's depend on the projection, and show only trends.", "added_atoms": [{"atoms": "3 F, bonded to 2 In", "height_over_those_Å": 1.27, "Bader_charge_e": -0.79, "Löwdin_charge_e": -0.54, "F–In": {"length_Å": 2.244, "range_Å": [2.21, 2.28], "ICOHP_eV": -2.89, "ICOBI": 0.3}}, {"atoms": "1 F, bonded to 3 In", "height_over_those_Å": 1.12, "Bader_charge_e": -0.79, "Löwdin_charge_e": -0.51, "F–In": {"length_Å": 2.334, "range_Å": [2.23, 2.48], "ICOHP_eV": -2.25, "ICOBI": 0.23}}], "lowest_and_highest_added_atom_over_the_starting_top_Å": [-1.27, -0.98], "mean_distance_to_the_nearest_like_added_atom_Å": {"F": 4.94}, "the_surface's_atoms": [{"atoms": "7 In, bonded to 1 F of the added atoms", "rise_Å": -0.01, "Bader_charge_e": [1.96, 1.98], "change_of_Löwdin_charge_e": 0.05, "back_bonds_an_atom": {"before": 6.0, "kept": 5.0, "lost_in_the_exchange": 1.0}, "kept_back_bonds": {"to": "O", "length_Å": [2.2, 2.193], "ICOHP_eV": [-3.46, -3.5], "ICOBI": [0.419, 0.426]}}, {"atoms": "1 In, bonded to 2 F of the added atoms", "rise_Å": -0.03, "Bader_charge_e": [1.97, 2.01], "change_of_Löwdin_charge_e": 0.08, "back_bonds_an_atom": {"before": 6.0, "kept": 4.0, "lost_in_the_exchange": 2.0}, "kept_back_bonds": {"to": "O", "length_Å": [2.172, 2.161], "ICOHP_eV": [-3.66, -3.73], "ICOBI": [0.437, 0.451]}}], "broken_back_bonds_in_the_cell": 0}, "levels_eV": {"about": "The edges are the highest filled and lowest empty levels on the mesh, from the vacuum over the top face. The whole slab's are often states of its untreated back. They are a thin slab's, which may be surface states, and aren't the bulk's ionisation energy or electron affinity.", "edges": {"r²SCAN+rVV10": {"before": {"whole_slab": [-5.77, -4.0]}, "after": {"whole_slab": [-6.78, -5.0]}}, "HSE06": {"before": {"whole_slab": [-6.43, -3.7]}, "after": {"whole_slab": [-7.46, -4.72]}}}, "rise_of_the_vacuum_level_over_the_held_atoms'_potential": {"r²SCAN+rVV10": 1.02, "RPBE": 0.98, "rev-vdW-DF2": 1.01, "HSE06": 1.04}}, "other_structures": {"others_that_r²SCAN+rVV10_relaxed_to_within_0.01_to_0.2_eV_a_cell": 5, "some_with_other_sites_or_bonds (which needn't be the next lowest)": [{"r²SCAN+rVV10_energy_above_this_one_eV_a_cell": 0.1, "added_atoms": "3 F bonded to 2 In; 1 F bonded to 3 In, with at least one of those over 0.6 Å above it. Broken bonds of the surface's own: 0."}]}, "structure": {"about": "Relaxed in r²SCAN+rVV10, in Cartesian Å, and without its 86 deepest atoms.", "cell": [[14.324, 0.0, 0.0], [-7.162, 12.405, 0.0], [0.0, 0.0, 30.0]], "added": ["F 2.18 4.75 11.66", "F 1.95 11.92 11.66", "F -4.14 8.13 11.64", "F -5.56 11.39 11.37"], "others": ["H -0.04 1.91 12.35", "H 5.54 11.37 12.34", "O 5.47 11.47 11.39", "O 0.05 1.93 11.39", "O 10.89 2.26 11.02", "O 6.92 8.31 11.02", "O 3.68 1.84 11.02", "O 5.46 5.24 10.87", "O 7.06 2.12 10.87", "O 8.96 5.06 10.87", "O 3.79 8.13 10.76", "O -2.02 5.05 10.75", "O -1.77 11.63 10.75", "In 5.24 3.17 10.46", "In 8.97 2.96 10.46", "In 7.28 6.29 10.46", "In 1.89 2.92 10.45", "In 10.84 0.17 10.45", "In 8.74 9.30 10.44", "In 7.34 0.01 10.32", "In 3.50 6.05 10.32", "In 10.65 6.35 10.32", "In 7.15 12.40 10.20", "In -1.69 3.05 10.11", "In 5.36 9.41 10.11", "In -3.66 12.36 10.10", "In -1.76 9.69 9.97", "In -0.35 6.03 9.96", "In 2.11 9.08 9.96", "O -1.87 7.63 9.83", "O 1.49 6.97 9.83", "O 0.38 10.21 9.83", "O -3.89 10.22 9.52", "O 0.27 3.95 9.49", "O 3.61 10.66 9.49", "O 3.33 4.08 9.47", "O 9.13 0.85 9.47", "O 9.03 7.48 9.46", "O 1.66 0.96 9.31", "O 7.17 10.48 9.30", "O 12.65 0.94 9.30", "O 5.59 3.04 8.38", "O 7.00 6.04 8.38", "O 8.89 3.33 8.38"]}, "run_times": ["r²SCAN+rVV10 relaxation of the starting surface in our DFT code, with other functionals' single points (138 atoms): 1,488 s on 16 vCPUs (Intel Xeon).", "r²SCAN+rVV10 relaxations of a gas in our DFT code, with other functionals' single points, 6 runs (2 to 4 atoms): 29 to 1,851 s each on 8 vCPUs (AMD EPYC, Intel Xeon).", "relaxations with the treatment undone, on the learned potential PET-MAD-S (1.6): 167 s on 16 vCPUs (Intel Xeon).", "HSE06 single points in our DFT code, from r²SCAN+rVV10's states, 2 runs (134 to 138 atoms): 56 to 83 s each on one H200.", "basin hopping on the learned potentials PET-MAD-XS and PET-MAD-S (1.6), 2 runs (134 atoms): 1,347 to 1,619 s each on 16 vCPUs (AMD EPYC).", "r²SCAN+rVV10 relaxations of a coverage's candidates in our DFT code, with other functionals' single points (134 atoms): 7,800 s on 16 vCPUs (Intel Xeon).", "relaxations with a learned potential, and not DFT (134 atoms): 3 s on one shared H100.", "r²SCAN+rVV10 relaxations of the surfaces that products leave behind, in our DFT code, with other functionals' single points (130 atoms): 1,744 s on 16 vCPUs (Intel Xeon)."]}